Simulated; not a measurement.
{"series": "Capture at the (+2/+1) level of Li_i in β-Ga₂O₃, alone and with a neighbouring defect", "what_changes": "the neighbour", "about": "These values are gathered from the members' own records, and the series may have further members that aren't given here. A pair of members is compared in the methods that have both. The methods disagree on it if two put it in opposite orders, each by more than any stated margin, and it's otherwise too close to tell if one is within that margin. Signs are counted likewise. A percentage is null where the mean size is within the margin. Agreement between methods doesn't show that they're right.", "quantities": [{"quantity": "the level above the valence band, in eV", "methods_and_checks": ["DFT, in supercells of 120 to 224 sites, with the screened hybrid HSE06, r²SCAN with 1/ε∞ of exact exchange (DD-r²SCAN), the middle-range hybrid HISS and plain r²SCAN. Each has its own band edges and its own curves, along the line between the two charges' minima. A small v is a vacancy. HSE06's levels passed their lab check, missing 55 measured ones, mostly in Si, Ge and GaN, by 0.13 eV on average (10% of the gap), while HISS's and r²SCAN's failed it. HSE06's differences within a host missed by 0.14 eV, nearly their own mean size, its only three in oxides were about 0.4 eV too shallow, and no gate oxide or silicon nitride was checked."], "members": [{"member": "Li_Ga–Li_i", "note": "Its own record has further notes. It's outside the gap in r²SCAN. The search for starts, in HSE06 or r²SCAN, met a state well under its own lowest Li_Ga–Li_i(+2), at this charge or another, in which the host had rearranged further or another defect had formed. That state wasn't taken as a start.", "HSE06": 0.67, "HISS": 1.23, "r²SCAN": -0.48}, {"member": "C_O–Li_i", "note": "It lies on site 3 of O's 3 kinds (3 Ga at a mean 1.87 Å in the crystal). +2 is never the stable charge. Its own record has further notes.", "HSE06": 1.67, "DD-r²SCAN": 2.44, "HISS": 2.31, "r²SCAN": 0.87}, {"member": "N_O–Li_i", "note": "It lies on site 3 of O's 3 kinds (3 Ga at a mean 1.87 Å in the crystal). Its own record has further notes.", "HSE06": 1.42, "DD-r²SCAN": 1.82, "HISS": 1.91, "r²SCAN": 0.35}, {"member": "S_O–Li_i", "note": "It lies on site 1 of O's 3 kinds (3 Ga at a mean 1.91 Å in the crystal). +2 is never the stable charge. Its own record has further notes.", "HSE06": 0.78, "DD-r²SCAN": 1.46, "HISS": 1.34}, {"member": "Fe_Ga–Li_i", "note": "It lies on site 2 of Ga's 2 kinds (6 O at a mean 2.00 Å in the crystal). Its own record has further notes.", "HSE06": 0.35, "HISS": 0.5}]}, {"quantity": "the mean of the two charges' relaxation energies, in eV", "methods_and_checks": ["DFT, in supercells of 120 to 224 sites, with the screened hybrid HSE06, r²SCAN with 1/ε∞ of exact exchange (DD-r²SCAN), the middle-range hybrid HISS and plain r²SCAN. Each has its own band edges and its own curves, along the line between the two charges' minima. A small v is a vacancy. These missed their lab check: 20 in HSE06, mostly in GaN, were too large by 0.17 eV on average (53% of their mean), as an offset and not a factor, though changes within a host were good to 28%."], "members": [{"member": "Li_Ga–Li_i", "note": "Its own record has further notes. HSE06's and HISS's rest on an extended curve.", "HISS": 3.32}, {"member": "C_O–Li_i", "note": "It lies on site 3 of O's 3 kinds (3 Ga at a mean 1.87 Å in the crystal). +2 is never the stable charge. Its own record has further notes.", "HSE06": 1.33, "DD-r²SCAN": 1.47, "HISS": 1.53, "r²SCAN": 1.19}, {"member": "N_O–Li_i", "note": "It lies on site 3 of O's 3 kinds (3 Ga at a mean 1.87 Å in the crystal). Its own record has further notes. HSE06's, DD-r²SCAN's, HISS's and r²SCAN's rest on an extended curve.", "HSE06": 3.22, "DD-r²SCAN": 3.46, "HISS": 3.76, "r²SCAN": 2.62}, {"member": "S_O–Li_i", "note": "It lies on site 1 of O's 3 kinds (3 Ga at a mean 1.91 Å in the crystal). +2 is never the stable charge. Its own record has further notes. r²SCAN's rests on an extended curve.", "HSE06": 0.95, "DD-r²SCAN": 1.06, "HISS": 1.11, "r²SCAN": 0.79}, {"member": "Fe_Ga–Li_i", "note": "It lies on site 2 of Ga's 2 kinds (6 O at a mean 2.00 Å in the crystal). Its own record has further notes. HSE06's and r²SCAN's rest on an extended curve.", "HSE06": 1.08, "DD-r²SCAN": 1.04, "HISS": 1.18, "r²SCAN": 0.95}]}, {"quantity": "the classical barrier to capturing an electron, in eV, where the level is in the gap and the curves give one under 2.5", "methods_and_checks": ["DFT, in supercells of 120 to 224 sites, with the screened hybrid HSE06, r²SCAN with 1/ε∞ of exact exchange (DD-r²SCAN), the middle-range hybrid HISS and plain r²SCAN. Each has its own band edges and its own curves, along the line between the two charges' minima. A small v is a vacancy. These missed their lab check: half of 16 in HSE06 were 0.12 to 2.3 eV where the measured activation energy is under 0.09, so a high one doesn't show that the real capture is slow."], "members": [{"member": "Li_Ga–Li_i", "note": "Its own record has further notes. HSE06's and HISS's rest on an extended curve.", "HSE06": 0.03, "HISS": 0.03}, {"member": "C_O–Li_i", "note": "It lies on site 3 of O's 3 kinds (3 Ga at a mean 1.87 Å in the crystal). +2 is never the stable charge. Its own record has further notes. HSE06's rests on an extended curve."}, {"member": "N_O–Li_i", "note": "It lies on site 3 of O's 3 kinds (3 Ga at a mean 1.87 Å in the crystal). Its own record has further notes. HSE06's is 0.0 to 0.1, by where the extension begins. DD-r²SCAN's and r²SCAN's rest on an extended curve.", "DD-r²SCAN": 0.04, "r²SCAN": 0.09}, {"member": "S_O–Li_i", "note": "It lies on site 1 of O's 3 kinds (3 Ga at a mean 1.91 Å in the crystal). +2 is never the stable charge. Its own record has further notes."}, {"member": "Fe_Ga–Li_i", "note": "It lies on site 2 of Ga's 2 kinds (6 O at a mean 2.00 Å in the crystal). Its own record has further notes."}]}, {"quantity": "the classical barrier to capturing a hole, in eV, where the level is in the gap and the curves give one under 2.5", "methods_and_checks": ["DFT, in supercells of 120 to 224 sites, with the screened hybrid HSE06, r²SCAN with 1/ε∞ of exact exchange (DD-r²SCAN), the middle-range hybrid HISS and plain r²SCAN. Each has its own band edges and its own curves, along the line between the two charges' minima. A small v is a vacancy. These missed their lab check: half of 16 in HSE06 were 0.12 to 2.3 eV where the measured activation energy is under 0.09, so a high one doesn't show that the real capture is slow."], "members": [{"member": "Li_Ga–Li_i", "note": "Its own record has further notes. HSE06's and HISS's rest on an extended curve."}, {"member": "C_O–Li_i", "note": "It lies on site 3 of O's 3 kinds (3 Ga at a mean 1.87 Å in the crystal). +2 is never the stable charge. Its own record has further notes. DD-r²SCAN's rests on an extended curve.", "HSE06": 0.05, "r²SCAN": 0.01}, {"member": "N_O–Li_i", "note": "It lies on site 3 of O's 3 kinds (3 Ga at a mean 1.87 Å in the crystal). Its own record has further notes."}, {"member": "S_O–Li_i", "note": "It lies on site 1 of O's 3 kinds (3 Ga at a mean 1.91 Å in the crystal). +2 is never the stable charge. Its own record has further notes. r²SCAN's rests on an extended curve.", "HSE06": 0.0, "DD-r²SCAN": 0.07, "HISS": 0.02}, {"member": "Fe_Ga–Li_i", "note": "It lies on site 2 of Ga's 2 kinds (6 O at a mean 2.00 Å in the crystal). Its own record has further notes.", "DD-r²SCAN": 0.03, "HISS": 0.08}]}]}